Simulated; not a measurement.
{"formula": "Y3Mg3RhIr2", "space_group": "P-62m", "property": "Mössbauer parameters", "of": {"nucleus": "193Ir"}, "method": {"name": "r²SCAN", "program": "dft", "known_error": "These runs use's own PAW data, which differ from the ground state's."}, "notes": ["Spin–orbit coupling is left out, which can move the gradients at and beside Ir. In our tests it moved some heavy elements' by next to nothing, and Bi's in Bi₂Se₃ by over half."], "structure": {"cell": {"a": 7.249, "c": 4.046}, "sites": [["Y", "3f", 0.4129, 0, 0], ["Mg", "3g", 0.7566, 0, 0.5], ["Rh", "1a", 0, 0, 0], ["Ir", "2d", "1/3", "2/3", 0.5]], "relaxed_in": "r²SCAN", "starting_structure": "a calculated one from the Open Quantum Materials Database"}, "values": {"sites": {"Ir": {"isomer_shift_mm_per_s": 2.25, "quadrupole_splitting_mm_per_s": 2.2, "Vzz_1e21_V_per_m2": 14.3, "asymmetry": 0, "Vzz_axis": "along c"}}}, "ground_state": {"method": "r²SCAN", "program": "dft", "energy_above_hull_meV_per_atom": 3, "magnetic_order": "none"}, "notes_on_the_results": {"notes": ["The parameters are for atoms at rest. Velocities are for the γ ray of 73 keV. The splitting has the sign of eQVzz, for the ground level's tabulated quadrupole moment Q of +751 mb (Stone, IAEA, INDC(NDS)-0833, 2021).", "By Löwdin's projections in the DFT code, Ir's d orbitals hold 8.41 electrons, and dxy + dx²−y² − (dxz + dyz)/2 − dz² is +0.04, with z along the axis of Vzz. These counts move charge from anions to cations, so they compare only between sites with like neighbours, and to about 0.03 electron. A positive imbalance makes Vzz more positive, but uneven p orbitals, which aren't counted, often outweigh it.", "The isomer shift is against Ir metal, from the density at the nucleus by a straight line that is fitted to the measured shifts of 7 sites. So few sites make the known error itself unsure, and five of them are complex ions, which we calculated in salts of our own choice."]}, "run_times": {"this_property": ["r²SCAN single point with electric field gradients (9 atoms, 2,880 k-points): 3.0 min on 4 vCPUs (Intel Xeon).", "r²SCAN single point with electric field gradients on a coarser k-mesh as a check (9 atoms, 1,296 k-points): 89 s on 4 vCPUs (Intel Xeon).", "r²SCAN single point (9 atoms, 588 k-points): 27 s on 4 vCPUs (AMD EPYC).", "Together these used 20 vCPU-minutes."]}}